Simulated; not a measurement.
{"reaction": "[Ni(H₂O)₆]²⁺ + CH₂N₅⁻ ⇌ [Ni(CH₂N₅)(H₂O)₅]⁺ + H₂O", "what": "Binding of CH₂N₅⁻, to give Ni(II) with 1 × 5-aminotetrazolate, at a net charge of +1", "ligand": {"name": "5-aminotetrazolate", "as_a_neutral_molecule": "CH₃N₅", "SMILES_without_its_movable_protons,_and_with_its_donors_numbered": "Nc1[n-:1][n:2][n:3][n:4]1"}, "about": "An equilibrium in water at 25 °C and infinite dilution, of the sort that decides what wet etches, cleans and polishes dissolve and keep in solution. A complex here has one central atom, and is given in its lowest form found, with whatever number of bound waters that has. Ions and ligands are crossed to fill series, so many of these species would really precipitate, polymerise or react further, or form too slowly to be seen, and none of that is considered.", "series": ["Binding of CH₂N₅⁻, to give M(II) with 1 × 5-aminotetrazolate, at a net charge of +1", "Binding of L, with a charge of −1, to give Ni(II) with 1 × L, at a net charge of +1", "Binding of CH₂N₅⁻, to give Ni(II) with n × 5-aminotetrazolate, at a net charge of +2 − n"], "method": {"solvent": "There are two models of the water, both inside a continuum. The fuller one gives each solute 12 explicit outer waters, beyond any that are bound to its centre. The other has no outer waters. The continuum has no hydrogen bonds, and hydrates small or highly charged ions too weakly, so without outer waters a reaction that neutralises charge is often too favourable by many powers of ten.", "structures": "The learned potential OrbMol-v2, with a cheap continuum and corrections from DFT, searched the number of bound waters, the donors, the protons' places, the shape and the conformation. The lowest forms were then relaxed in B3LYP-D4 by PySCF, in C-PCM water with SMD's radii, with def2-SVP on H to F, def2-TZVP on heavier atoms (less the main groups' f functions), and diffuse functions on N, chalcogens and halogens. They were ranked by their free energy in ωB97M-V, the main method, less 8 kJ/mol for each bound water, which is our estimate of its gain from outer waters. The lowest was given outer waters, as were any close second and any likely form with one or two more bound waters, which may last only among outer ones. The lowest of those was then taken, by that method and the potential's vibrations, or by DFT's own where those were in doubt. It's used in every method. The model with no outer waters uses the form from which that cluster was begun, which needn't be its own lowest. Except under its clusters, a species is described below as it is with no outer waters.", "outer_waters": "The learned potential searched about 250 arrangements of the outer waters on that form, and B3LYP-D4 relaxed the whole of the likeliest cluster in which the solute keeps its protons and ligands. Its vibrations are from one-sided differences of DFT's forces, less the potential's estimate of their anharmonic error. A solute X has the chemical potential of X(H₂O)₁₂, less that of (H₂O)₁₂ at a twelfth of the liquid's concentration. One minimum so stands for the liquid's many arrangements. Bound waters may come off as it relaxes, which leaves more than 12 outer ones, and those further ones are subtracted at water's own chemical potential. The solute's conformation isn't searched again among the waters, so it may keep an inner hydrogen bond that they would really open. A free ligand, or an ion with only water's ligands, usually has the mean of two or three independent searches. Any CCSD(T) value with outer waters is ωB97M-V's, plus what CCSD(T) changes in the reaction without them, in which each proton is for this counted as H₃O⁺ less H₂O. There is none if a species has another form among the waters.", "free_energies": "All methods share the terms for nuclear motion: a rigid rotor with B3LYP-D4's unscaled harmonic vibrations, from differences of its forces, with Grimme's free-rotor entropy for modes under about 100 cm⁻¹. Small imaginary wavenumbers, which waters' nearly free turns often give, count as real. The terms include the spin's multiplicity and the symmetry number, which for a complex and its clusters is that of its donors on the nearest ideal polyhedron, halved if it's chiral and its ligand isn't. A linear complex has the whole molecule's, if that is larger. Other forms, conformers and orbital degeneracy aren't counted. Solutes are at 1 mol/L, and water is the pure liquid.", "energies": "Final energies are single points by PySCF, in the def2-TZVPD basis with density fitting, in SMD's continuum of water at 25 °C, with SMD18's radii for Br and I and at least 2 Å for each metal. Elements past Kr have def2's scalar-relativistic core potentials, and there is no other relativity, no spin–orbit coupling and no counterpoise correction. The second continuum is C-PCM, with 1.2 times the van der Waals radii (1.32 Å for H, and at least 2.4 Å for metals) and no surface tensions. The values in a vacuum are on the same structures. There most ions with two or more negative charges don't bind their last electrons, which only the basis holds in. Open shells are unrestricted. Several fillings of the centre's open shell were tried where its levels lie close. ", "water": "With outer waters, a water molecule's chemical potential is the step from (H₂O)₁₂ to (H₂O)₁₃, by the means of about 16 searches of each. Without them, it's that of one molecule in the continuum, at 55.34 mol/L.", "properties": "Charges, spins and Wiberg's bond orders are of ωB97M-V's orbitals in SMD, in intrinsic atomic orbitals that are built on the free atoms' Hartree–Fock orbitals. The frontier levels are that calculation's too, where the lowest empty one is often a diffuse state, and the dipole is about the centre of mass.", "tests": "Of 464 species that were searched again with twice the starts, 13 came out over 14 kJ/mol lower with outer waters, which is 2.5 powers of ten in a constant, and 13 as much higher. The largest fall was 25 kJ/mol. Of 925 searches of outer waters on ions that had several, 1 ended over 25 kJ/mol above their middle one, or the lower of two. Such a stray is left out, but wouldn't be noticed in a complex with a ligand, which nearly always has only one. In 189 reactions with no outer waters, ωB97M-V/def2-QZVPPD was 2.9 kJ/mol from the main method on average (4.2% of their free energies' mean size). In 189 reactions with no outer waters, ωB97M-V by Psi4 was 0.9 kJ/mol from the main method on average (1.3% of their free energies' mean size).", "runs": "The runs below include those on rival forms, whose warnings needn't apply to the forms that are used."}, "free_energy's_parts_kJ_per_mol": {"ωB97M-V energy in a vacuum": -851.9, "ωB97M-V SMD solvation": 787.2, "B3LYP-D4 nuclear motion, with spin and symmetry": 28.4, "total with no outer waters": -36.4, "ωB97M-V change to the model with outer waters": 8.5, "total with 12 outer waters": -27.9}, "species": [{"species": "[Ni(H₂O)₆]²⁺", "spin": "triplet", "spins_tried": ["triplet"], "ωB97M-V_⟨S²⟩": 2.003, "coordination_number": 6, "shape": "octahedral", "bonds_to_the_centre": [{"donor": "H₂O", "B3LYP-D4_lengths_Å": [2.083, 2.084, 2.085, 2.086, 2.086, 2.088], "ωB97M-V_bond_orders": [0.17, 0.17, 0.17, 0.17, 0.17, 0.16]}], "ωB97M-V_charges_e": {"Ni": 1.42, "H₂O, on average": 0.1}, "ωB97M-V_spin_on_the_centre": 1.78, "most_positive_proton": {"on": "O", "ωB97M-V_charge_e": 0.436, "B3LYP-D4_bond_length_Å": 0.972}, "ωB97M-V_levels_eV": {"highest filled": -11.33, "lowest empty": 0.349}, "ωB97M-V_dipole_D": 3.65, "ωB97M-V_SMD_solvation_energy_kJ_per_mol": -916.6, "B3LYP-D4_zero_point_energy_kJ_per_mol": 390.5, "B3LYP-D4_symmetric_stretch_of_the_bonds_to_the_centre_cm⁻¹": 361, "symmetry_number": 24, "searched": {"relaxations by the learned potential": 264, "constitutions ranked by DFT": 7, "forms that DFT began to relax": 5}, "its_clusters_with_outer_waters": [{"hydrogen_bonds_given_to_the_outer_waters": 12, "hydrogen_bonds_taken_from_them": 6, "ωB97M-V_charge_on_them_e": 0.51, "B3LYP-D4_bonds_to_the_centre_Å": {"H₂O": [2.1, 2.103, 2.104, 2.112, 2.113, 2.114]}, "ωB97M-V_chemical_potential_less_that_with_no_outer_waters_kJ_per_mol": -19.2}, {"hydrogen_bonds_given_to_the_outer_waters": 12, "hydrogen_bonds_taken_from_them": 5, "ωB97M-V_charge_on_them_e": 0.55, "B3LYP-D4_bonds_to_the_centre_Å": {"H₂O": [2.098, 2.099, 2.101, 2.102, 2.119, 2.124]}, "ωB97M-V_chemical_potential_less_that_with_no_outer_waters_kJ_per_mol": -19.9}, {"hydrogen_bonds_given_to_the_outer_waters": 12, "hydrogen_bonds_taken_from_them": 5, "ωB97M-V_charge_on_them_e": 0.56, "B3LYP-D4_bonds_to_the_centre_Å": {"H₂O": [2.079, 2.094, 2.108, 2.108, 2.121, 2.14]}, "ωB97M-V_chemical_potential_less_that_with_no_outer_waters_kJ_per_mol": -19.3}]}, {"species": "CH₂N₅⁻", "spin": "singlet", "most_positive_proton": {"on": "N", "ωB97M-V_charge_e": 0.323, "B3LYP-D4_bond_length_Å": 1.018}, "ωB97M-V_most_negative_donor's_charge_e": -0.46, "ωB97M-V_levels_eV": {"highest filled": -8.246, "lowest empty": 1.527}, "ωB97M-V_dipole_D": 6.86, "ωB97M-V_SMD_solvation_energy_kJ_per_mol": -283.6, "B3LYP-D4_zero_point_energy_kJ_per_mol": 131.9, "symmetry_number": 1, "searched": {"relaxations by the learned potential": 176, "constitutions ranked by DFT": 1, "forms that DFT began to relax": 3}, "its_clusters_with_outer_waters": [{"hydrogen_bonds_given_to_the_outer_waters": 1, "hydrogen_bonds_taken_from_them": 5, "ωB97M-V_charge_on_them_e": -0.41, "ωB97M-V_chemical_potential_less_that_with_no_outer_waters_kJ_per_mol": 4.0}, {"hydrogen_bonds_given_to_the_outer_waters": 1, "hydrogen_bonds_taken_from_them": 6, "ωB97M-V_charge_on_them_e": -0.39, "ωB97M-V_chemical_potential_less_that_with_no_outer_waters_kJ_per_mol": 0.6}, {"hydrogen_bonds_given_to_the_outer_waters": 2, "hydrogen_bonds_taken_from_them": 6, "ωB97M-V_charge_on_them_e": -0.38, "ωB97M-V_chemical_potential_less_that_with_no_outer_waters_kJ_per_mol": 3.7}]}, {"species": "[Ni(CH₂N₅)(H₂O)₅]⁺", "spin": "triplet", "spins_tried": ["triplet"], "ωB97M-V_⟨S²⟩": 2.003, "coordination_number": 6, "shape": "octahedral", "opposite_each_other": ["H₂O and H₂O", "H₂O and H₂O", "H₂O and ring N (like atom 1) of CH₂N₅"], "bonds_to_the_centre": [{"donor": "ring N (like atom 1) of CH₂N₅", "B3LYP-D4_lengths_Å": [2.037], "ωB97M-V_bond_orders": [0.25]}, {"donor": "H₂O", "B3LYP-D4_lengths_Å": [2.097, 2.099, 2.109, 2.11, 2.114], "ωB97M-V_bond_orders": [0.17, 0.15, 0.16, 0.16, 0.15]}], "ωB97M-V_charges_e": {"Ni": 1.38, "CH₂N₅": -0.73, "H₂O, on average": 0.07}, "ωB97M-V_spin_on_the_centre": 1.77, "most_positive_proton": {"on": "O", "ωB97M-V_charge_e": 0.434, "B3LYP-D4_bond_length_Å": 0.971}, "ωB97M-V_levels_eV": {"highest filled": -9.476, "lowest empty": 0.516}, "ωB97M-V_dipole_D": 14.24, "ωB97M-V_SMD_solvation_energy_kJ_per_mol": -382.2, "B3LYP-D4_zero_point_energy_kJ_per_mol": 468.7, "symmetry_number": 4, "searched": {"relaxations by the learned potential": 660, "constitutions ranked by DFT": 86, "forms that DFT began to relax": 12}, "other_forms": [{"form": "[Ni(CH₂N₅)(H₂O)₅]⁺", "spin": "triplet", "shape": "octahedral", "donors": {"ring N (like atom 2) of CH₂N₅": 1, "H₂O": 5}}], "B3LYP-D4_harmonic_wavenumbers_cm⁻¹": "35 52 56 86 101 123 125 134 143 146 155 157 184 189 204 221 259 270 299 309 326 328 342 349 407 437 467 492 496 547 584 593 611 620 726 736 747 752 872 909 1059 1141 1161 1169 1198 1301 1468 1551 1575 1580 1586 1587 1590 1612 3263 3486 3564 3576 3748 3750 3753 3794 3797 3822 3822 3827", "B3LYP-D4_atoms_Å": "Ni 0.000 0.000 0.000; N -2.115 -1.183 -2.538; C -2.091 -1.882 -1.327; N -1.390 -1.466 -0.264; N -1.596 -2.384 0.693; N -2.366 -3.320 0.217; N -2.701 -3.036 -1.053; H -2.695 -0.341 -2.481; H -2.469 -1.764 -3.299; O -1.426 1.553 0.040; O 1.613 -1.366 0.005; O 0.253 0.199 -2.072; O -0.269 -0.326 2.067; O 1.440 1.495 0.314; H -1.974 1.579 -0.762; H -2.058 1.458 0.772; H 1.912 -1.566 -0.898; H 1.392 -2.228 0.394; H 0.215 1.114 -2.393; H -0.513 -0.272 -2.498; H 0.551 -0.414 2.580; H -0.702 -1.206 2.102; H 2.232 1.186 0.783; H 1.113 2.250 0.830", "forms_compared_with_outer_waters": {"about": "Each is from its own search, and as DFT left it. Their free energies are by ωB97M-V and the learned potential's vibrations, and are unsure by about 10 kJ/mol. ", "forms": [{"form": "[Ni(CH₂N₅)(H₂O)₅]⁺", "spin": "triplet", "shape": "octahedral", "donors": {"ring N (like atom 1) of CH₂N₅": 1, "H₂O": 5}, "free_energy_kJ_per_mol": 0}, {"form": "[Ni(CH₂N₅)(H₂O)₅]⁺", "spin": "triplet", "shape": "octahedral", "donors": {"ring N (like atom 2) of CH₂N₅": 1, "H₂O": 5}, "free_energy_kJ_per_mol": 8}]}, "its_clusters_with_outer_waters": [{"hydrogen_bonds_given_to_the_outer_waters": 10, "hydrogen_bonds_taken_from_them": 7, "ωB97M-V_charge_on_them_e": 0.2, "B3LYP-D4_bonds_to_the_centre_Å": {"ring N (like atom 1) of CH₂N₅": [2.058], "H₂O": [2.094, 2.103, 2.133, 2.136, 2.146]}, "ωB97M-V_chemical_potential_less_that_with_no_outer_waters_kJ_per_mol": -17.3}], "the_first_cluster's_B3LYP-D4_atoms_Å": "Ni 0.000 0.000 0.000; N -1.429 -0.660 -3.122; C -1.471 -1.673 -2.175; N -1.045 -1.521 -0.910; N -1.185 -2.722 -0.341; N -1.654 -3.558 -1.213; N -1.864 -2.935 -2.383; H -2.052 0.117 -2.873; H -1.675 -1.004 -4.050; O -1.286 1.567 -0.559; O 1.496 -1.385 0.627; O 0.991 0.225 -1.879; O -1.021 -0.143 1.823; O 1.179 1.563 0.880; H -2.172 1.329 -0.944; H -1.470 2.142 0.206; H 1.933 -1.773 -0.177; H 1.125 -2.138 1.132; H 1.387 1.131 -1.953; H 0.299 0.130 -2.574; H -0.504 -0.557 2.563; H -1.890 -0.624 1.796; H 1.805 1.187 1.544; H 0.564 2.133 1.394; O -1.069 2.587 2.102; H -1.224 1.634 2.291; H -1.279 3.073 2.914; O -3.554 -5.176 -0.020; H -3.481 -6.137 -0.121; H -2.774 -4.794 -0.498; O -2.893 -4.016 2.448; H -1.918 -3.987 2.461; H -3.122 -4.507 1.624; O -4.782 -3.487 -2.068; H -4.602 -4.172 -1.393; H -3.906 -3.340 -2.477; O 0.427 -1.325 3.782; H 0.406 -2.175 3.292; H 1.298 -0.930 3.572; O 2.667 0.030 2.606; H 2.525 -0.607 1.868; H 3.622 0.060 2.765; O -0.001 -3.454 1.996; H -0.486 -3.243 1.146; H 0.446 -4.300 1.848; O -4.813 -1.130 -0.546; H -4.312 -1.312 0.282; H -4.808 -1.971 -1.060; O 2.171 2.619 -1.479; H 1.884 2.435 -0.555; H 1.689 3.418 -1.741; O -3.579 0.914 -1.754; H -4.067 0.157 -1.323; H -4.222 1.631 -1.848; O -3.403 -1.431 1.829; H -3.249 -2.385 2.073; H -3.962 -1.074 2.535; O 2.451 -2.095 -1.777; H 3.404 -2.009 -1.930; H 2.063 -1.227 -2.032"}], "run_times": ["a search by a learned potential (OrbMol-v2, with a cheap continuum), with single points by B3LYP-D4 in C-PCM water in PySCF, 3 runs (3 to 19 atoms): 18 to 114 s each on 8 vCPUs (AMD EPYC, Intel Xeon).", "relaxation of the likeliest forms by B3LYP-D4 in C-PCM water, in PySCF, 2 runs (19 to 21 atoms): 481 to 630 s each on 8 vCPUs (AMD EPYC).", "a search by a learned potential (OrbMol-v2, with a cheap continuum), with single points and forces by B3LYP-D4 in C-PCM water in PySCF (19 atoms): 189 s on 8 vCPUs (AMD EPYC).", "relaxation of the likeliest forms by B3LYP-D4 in C-PCM water, in PySCF, 2 runs (3 to 8 atoms): 17 to 67 s each on 4 vCPUs (AMD EPYC).", "vibrations by B3LYP-D4 in C-PCM water, in PySCF, 2 runs (3 to 8 atoms): 5 to 66 s each on 4 vCPUs (AMD EPYC).", "def2-TZVPD single points in PySCF, in four functionals in SMD water, and in ωB97M-V also in C-PCM and a vacuum, 12 runs (3 to 24 atoms): 11 to 1,342 s each on 4 vCPUs (AMD EPYC, Intel Xeon).", "vibrations by B3LYP-D4 in C-PCM water, in PySCF, 3 runs (19 to 24 atoms): 258 to 1,021 s each on 16 vCPUs (AMD EPYC, Intel Xeon).", "a search of outer waters by a learned potential (OrbMol-v2, with a cheap continuum), 8 runs (44 to 60 atoms): 633 to 1,662 s each on 32 vCPUs (AMD EPYC, Intel Xeon).", "relaxation with outer waters by B3LYP-D4 in C-PCM water, in PySCF, 6 runs (44 to 55 atoms): 413 to 1,260 s each on 16 vCPUs (AMD EPYC, Intel Xeon).", "vibrations with outer waters by B3LYP-D4 in C-PCM water, in PySCF, 17 runs (44 to 60 atoms): 1,327 to 2,592 s each on 32 vCPUs (AMD EPYC, Intel Xeon).", "def2-TZVPD single points in PySCF, in three functionals in SMD water, 6 runs (44 to 55 atoms): 691 to 1,486 s each on 16 vCPUs (AMD EPYC, Intel Xeon).", "a search by a learned potential (OrbMol-v2, with a cheap continuum), with single points by B3LYP-D4 in C-PCM water in PySCF (24 atoms): 474 s on 16 vCPUs (Intel Xeon).", "relaxation of the likeliest forms by B3LYP-D4 in C-PCM water, in PySCF, 2 runs (24 atoms): 247 to 1,060 s each on 16 vCPUs (AMD EPYC).", "a search by a learned potential (OrbMol-v2, with a cheap continuum), with single points and forces by B3LYP-D4 in C-PCM water in PySCF, 2 runs (24 atoms): 965 to 1,036 s each on 16 vCPUs (AMD EPYC, Intel Xeon).", "relaxation with outer waters by B3LYP-D4 in C-PCM water, in PySCF, 2 runs (60 atoms): 1,140 to 1,452 s each on 32 vCPUs (AMD EPYC).", "def2-TZVPD single points in PySCF, in three functionals in SMD water, 2 runs (60 atoms): 1,207 to 1,578 s each on 32 vCPUs (AMD EPYC)."]}